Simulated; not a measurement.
{"formula": "SrCo2AsN", "space_group": "Cmcm", "property": "plasma frequency and Fermi velocity", "method": {"name": "r²SCAN", "program": "The DFT code and BoltzTraP2 26.3.1", "known_error": "In our tests on 28 metals, its plasma frequencies missed the measured ones by 13% in the median and were mostly too high, most of all in the magnets Fe and FeSn, at 1.7 and 2.6 times the measured."}, "notes": ["BoltzTraP2 interpolated the bands from 315 irreducible k-points. The sums over the Fermi surface are at 300 K, without spin–orbit coupling. The plasma frequency is Drude's, unscreened. All electrons are taken to have one mean free path λ, which isn't calculated. Correlations that make electrons heavier are left out.", "These are the figures of the magnetic order that is given, and can change much with that order.", "The remaining notes are on the crystal's structure and ground state.", "r²SCAN can give a metal moments that are too large, or that the real one lacks, and can choose the wrong order.", "r²SCAN puts the magnetic metals Cr, Fe and Co too low in energy beside many of their compounds, so this crystal's energy above the hull may be too high."], "values": {"plasma_frequency_eV": 1.87, "rms_fermi_velocity_1e5_m_per_s": 2.0, "resistivity_times_mean_free_path_1e-16_ohm_m2": 29.5, "lowest_plasma_frequency_eV": 1.74, "highest_plasma_frequency_eV": 2.11, "resistivity_times_mean_free_path_along_best_axis_1e-16_ohm_m2": 22.2, "resistivity_times_mean_free_path_along_worst_axis_1e-16_ohm_m2": 37.0}, "structure": {"cell": {"a": 3.875, "b": 11.039, "c": 6.92}, "sites": [["Sr", "4c", 0, 0.4526, 0.25], ["Co", "8f", 0, 0.1582, 0.0539], ["As", "4c", 0, 0.7298, 0.25], ["N", "4a", 0, 0, 0]], "relaxed_in": "r²SCAN", "starting_structure": "a calculated one from the Alexandria database"}, "ground_state": {"method": "r²SCAN", "program": "dft", "energy_above_hull_meV_per_atom": 36, "magnetic_order": "antiferromagnetic"}, "notes_on_the_results": {"notes": ["The plasma frequency is 2.11 eV along a, 1.74 along c and 1.74 along b, with a root mean square of 1.87. On their own k-mesh, these sums have 0.49 states per eV and atom at the Fermi level.", "The resistivity times λ is 22.2 × 10⁻¹⁶ Ω m² along a, 33.6 along c and 37.0 along b, with a harmonic mean of 29.5."]}, "run_times": {"this_property": ["r²SCAN single point with band energies, 5 runs (20 atoms, 400 k-points, spin-polarised): from 45 s (bands at 54 k-points) to 2.5 min (bands at 320 k-points) on 16 vCPUs (AMD EPYC), summing to 7.2 min.", "BoltzTraP2, band interpolation and Boltzmann transport, 3 runs (20 atoms, 24 bands): from 5 s (54 irreducible k-points) to 6 s (315 irreducible k-points) on 4 vCPUs (AMD EPYC), summing to 17 s.", "Together these used 1.9 vCPU-hours."]}}